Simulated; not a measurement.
{"formula": "Cs5CdNi4F15", "space_group": "P6_3/mmc", "property": "effective masses", "method": {"name": "r²SCAN+U without spin–orbit coupling or phonons, as the bare bands' conductivity masses, averaged over each edge's carriers at 300 K", "program": "The DFT code and BoltzTraP2 26.3.1"}, "notes": ["A carrier's mass is the harmonic mean over directions.", "The distance to the next band is the least at one k-point, among the states within 0.1 eV of the edge.", "The moments are held in their order, which a real crystal may have lost at 300 K. Another order, even of nearly the same energy, can halve or double a heavy mass.", "Values are capped at 50 mₑ. A heavier mass is only rough, and the interpolation's noise can make it far too light.", "These masses can depend strongly on the U, and with the same U two codes differed by a quarter in one of our tests. Real carriers in such a crystal may hop as small polarons, which are left out.", "The remaining notes are on the crystal's structure and ground state.", "In our tests on five chlorides and bromides, the gap in r²SCAN with a U was up to 1.5 eV too narrow. We have tested no fluoride, whose gap may be several eV too narrow.", "r²SCAN+U can choose the wrong magnetic order, or give one to a crystal that really has none."], "caution": "Some of these results are doubtful; see the notes after them.", "structure": {"cell": {"a": 6.214, "c": 25.199}, "sites": [["Cs", "2c", "1/3", "2/3", 0.25], ["Cs", "4e", 0, 0, 0.1543], ["Cs", "4f", "1/3", "2/3", 0.0569], ["Cd", "2a", 0, 0, 0], ["Ni", "4f", "1/3", "2/3", 0.5912], ["Ni", "4f", "1/3", "2/3", 0.6974], ["F", "6h", 0.809, 0.618, 0.25], ["F", "12k", 0.1743, 0.3486, 0.5494], ["F", "12k", 0.4749, 0.9498, 0.6461]], "relaxed_in": "r²SCAN+U (U = 2.4 eV on Ni)", "starting_structure": "a calculated one from the Materials Cloud three-dimensional crystals database, as copied in the data set Massive Atomic Diversity"}, "values": {"electron_mass_mₑ": 20, "electron_masses_by_direction_mₑ": {"in the ab plane": 14, "along c": "over 50"}, "electron_density_of_states_mass_mₑ": 15, "effective_density_of_conduction_states_at_300_K_per_cm3": 1.5e+21, "conduction_bottom_at": "M", "distance_to_the_next_conduction_band_of_its_spin_eV": 0.0, "hole_mass_mₑ": "over 50", "hole_masses_by_direction_mₑ": {"in the ab plane": 39, "along c": "over 50"}, "hole_density_of_states_mass_mₑ": 16, "effective_density_of_valence_states_at_300_K_per_cm3": 1.7e+21, "valence_top_at": "Γ", "distance_to_the_next_valence_band_of_its_spin_eV": 0.0}, "ground_state": {"method": "r²SCAN+U", "program": "dft", "energy_above_hull_meV_per_atom": 1, "magnetic_order": "antiferromagnetic"}, "notes_on_the_results": {"notes": ["Electrons, whose edge lies at M: 13.8 mₑ in the ab plane and 600 along c, with a harmonic mean of 20.5. Their density-of-states mass, with all bands and valleys, is 15.1 mₑ. At the edge's own wavevector, the next band of its spin lies 0.02 eV higher. Among the states within 0.1 eV of the edge, that vertical distance falls to zero.", "Holes, whose edge lies at Γ: 38.9 mₑ in the ab plane and over 13000 along c, with a harmonic mean of 58. Their density-of-states mass, with all bands and valleys, is 16.5 mₑ. Two bands of one spin meet at the edge, to within 5 meV.", "HSE06 puts the conduction bottom at Γ, so the electrons' masses may differ from these."], "on_the_method": {"known_error": "We have no test on magnets or on bands as narrow as its electrons' and holes', whose masses depend strongly on the functional and the U, and whose real carriers often hop as small polarons."}}, "run_times": {"this_property": ["r²SCAN+U single point with band energies, 7 runs (50 atoms, 72 k-points, spin-polarised): from 34 s (bands at 3 k-points) to 6.8 min (bands at 160 k-points) on 16 vCPUs (AMD EPYC), summing to 29 min.", "BoltzTraP2, band interpolation and Boltzmann transport (50 atoms, 54 bands, 28 irreducible k-points): 8 s on 4 vCPUs (AMD EPYC).", "Together these used 7.7 vCPU-hours."]}}